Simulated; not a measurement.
{"formula": "Zr7Ru3", "space_group": "P6_3mc", "property": "plasma frequency and Fermi velocity", "method": {"name": "r²SCAN", "program": "The DFT code and BoltzTraP2 26.3.1", "known_error": "In our tests on 28 metals, its plasma frequencies missed the measured ones by 13% in the median and were mostly too high, most of all in the magnets Fe and FeSn, at 1.7 and 2.6 times the measured."}, "notes": ["BoltzTraP2 interpolated the bands from 126 irreducible k-points. The sums over the Fermi surface are at 300 K, without spin–orbit coupling. The plasma frequency is Drude's, unscreened. All electrons are taken to have one mean free path λ, which isn't calculated. Correlations that make electrons heavier are left out."], "structure": {"cell": {"a": 9.11, "c": 5.742}, "sites": [["Zr", "2b", "1/3", "2/3", 0], ["Zr", "6c", 0.1283, 0.8717, 0.2062], ["Zr", "6c", 0.4634, 0.5366, 0.4921], ["Ru", "6c", 0.1887, 0.8113, 0.7456]], "relaxed_in": "r²SCAN", "starting_structure": "a calculated one from the Alexandria database"}, "values": {"plasma_frequency_eV": 1.91, "rms_fermi_velocity_1e5_m_per_s": 1.73, "resistivity_times_mean_free_path_1e-16_ohm_m2": 25.0, "lowest_plasma_frequency_eV": 1.87, "highest_plasma_frequency_eV": 1.94, "resistivity_times_mean_free_path_along_best_axis_1e-16_ohm_m2": 24.6, "resistivity_times_mean_free_path_along_worst_axis_1e-16_ohm_m2": 25.9}, "ground_state": {"method": "r²SCAN", "program": "dft", "energy_above_hull_meV_per_atom": 93, "magnetic_order": "none"}, "notes_on_the_results": {"notes": ["The plasma frequency is 1.94 eV in the ab plane and 1.87 along c, with a root mean square of 1.91. On their own k-mesh, these sums have 0.96 states per eV and atom at the Fermi level.", "The resistivity times λ is 24.6 × 10⁻¹⁶ Ω m² in the ab plane and 25.9 along c, with a harmonic mean of 25.0."]}, "run_times": {"this_property": ["r²SCAN single point with band energies, 5 runs (20 atoms, 175 k-points): from 22 s (bands at 25 k-points) to 3.2 min (bands at 320 k-points) on 16 vCPUs (Intel Xeon), summing to 8.3 min.", "BoltzTraP2, band interpolation and Boltzmann transport, 3 runs (20 atoms, 16 bands): from 5 s (25 irreducible k-points) to 7 s (126 irreducible k-points) on 4 vCPUs (AMD EPYC), summing to 17 s.", "Together these used 2.2 vCPU-hours."]}}